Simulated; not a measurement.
{"formula": "Ba3BiPd2O9", "space_group": "C2/c", "property": "relaxed structure and formation energy", "method": {"name": "r²SCAN", "program": "dft", "known_error": "On oxides and halides in our tests, it missed measured formation enthalpies by 0.07 eV per atom and volumes by 1% on average. Its competing phases and elements may have used any of our builds. Put on one zero, their energies agreed within 0.13 meV per atom in nine of ten, but about one magnetic run in fifty ended in another state."}, "notes": ["A learned potential took the relaxation's first steps, and DFT finished it. No distortion of lower symmetry was looked for, except any that an order of spins or orbitals brings, so the crystal may be unstable against one.", "The values with spin–orbit coupling rest on a further run, with no atom moved. All the others leave it out. In our tests on four compounds of Pb, formation energies lay 0.12 eV per atom below measured enthalpies on average without the coupling, and 0.03 below with it.", "The hull is built from a list of measured and predicted phases of these elements, in the same method. Most of those were relaxed by a learned potential and then loosely by DFT, which in a few left the potential's cell as it was.", "In our tests the cohesive energies of 22 transition metals missed by 0.4 eV per atom on average, and a compound carries its elements' errors in proportion.", "Without spin–orbit coupling, which lowers free atoms of Tl, Pb, Bi and Po, the cohesive energy is too high.", "The states at the Fermi level are averaged over about 0.1 eV.", "A label such as Ba1 counts that element's sites, in the structure's order.", "Our list of phases has no other structure of this formula, so none was compared."], "values": {"formation_energy_eV_per_atom": -1.747, "energy_above_hull_meV_per_atom": 27, "cohesive_energy_eV_per_atom": 4.56, "band_gap_eV": 0.0, "states_at_fermi_level_per_eV_per_atom": 0.28, "unenhanced_sommerfeld_coefficient_mJ_per_K2_per_mol_of_atoms": 0.67, "density_g_per_cm3": 7.36, "volume_Å3_per_atom": 14.72, "magnetic_order": "none", "formation_energy_with_spin_orbit_eV_per_atom": -1.717, "band_gap_with_spin_orbit_eV": 0.0, "states_at_fermi_level_with_spin_orbit_per_eV_per_atom": 0.28, "dimensions_of_bonding": 3, "is_polar": false, "nearest_neighbours_Å": {"Pd–O": 2.02, "Bi–O": 2.14, "Ba–O": 2.74}, "neighbours": {"Ba1": "12 O (10 at 2.74 to 2.95 and 2 at 3.41 Å) [BaO₁₂ anticuboctahedron]", "Ba2": "12 O at 2.77 to 3.39 Å [BaO₁₂ cuboctahedron]", "Bi": "6 O (4 at 2.14 and 2 at 2.16 Å) [BiO₆ octahedron]", "Pd": "6 O at 2.02 to 2.05 Å [PdO₆ octahedron, angles 81 to 97°]", "O1 and O5": "2 Pd at 2.02 to 2.05 Å (82 to 83° apart) and 4 Ba at 2.79 to 3.13 Å", "O2 and O4": "1 Pd at 2.02 Å, 1 Bi at 2.14 Å (Pd–O–Bi 164 to 167°) and 4 Ba at 2.74 to 3.39 Å", "O3": "1 Pd at 2.03 Å, 1 Bi at 2.16 Å (Pd–O–Bi 163°) and 4 Ba (3 at 2.80 to 3.01 and 1 at 3.41 Å)"}, "shortest_distances_of_other_pairs_Å": {"Pd–Pd": 2.69, "Ba–Pd": 3.49, "Ba–Bi": 3.65, "Ba–Ba": 3.97}, "lowest_mixture_of_other_formulas": [{"formula": "BaPdO3", "space_group": "P6_3cm", "share_of_atoms": 0.667, "formation_energy_eV_per_atom": -1.664, "structure_is_by_analogy": true}, {"formula": "BaBiO3", "space_group": "C2/m", "share_of_atoms": 0.333, "formation_energy_eV_per_atom": -1.995, "structure_is_from": "the Materials Project"}], "energy_above_that_mixture_meV_per_atom": 27}, "structure": {"cell": {"a": 5.876, "b": 10.144, "c": 14.818, "beta": 91.65}, "sites": [["Ba", "4e", 0, 0.0045, 0.25], ["Ba", "8f", 0.0108, 0.3342, 0.5961], ["Bi", "4a", 0, 0, 0], ["Pd", "8f", 0.0139, 0.3342, 0.1597], ["O", "4e", 0, 0.4869, 0.25], ["O", "8f", 0.0386, 0.1636, 0.0906], ["O", "8f", 0.2075, 0.4093, 0.4344], ["O", "8f", 0.216, 0.0893, 0.9031], ["O", "8f", 0.2256, 0.2616, 0.2589]], "relaxed_in": "r²SCAN", "before_relaxation": {"source": "a guess, made by putting other elements into another crystal's structure, and relaxing or resizing it with learned potentials", "space_group": "C2/c", "cell": {"a": 5.894, "b": 10.144, "c": 14.771, "beta": 92.11}, "sites": [["Ba", "4e", 0, 0.0065, 0.25], ["Ba", "8f", 0.0108, 0.3333, 0.595], ["Bi", "4a", 0, 0, 0], ["Pd", "8f", 0.0145, 0.335, 0.1596], ["O", "4e", 0, 0.4877, 0.25], ["O", "8f", 0.0447, 0.1653, 0.0887], ["O", "8f", 0.2068, 0.4094, 0.4357], ["O", "8f", 0.2154, 0.0862, 0.9024], ["O", "8f", 0.2249, 0.2621, 0.2595]]}}, "notes_on_the_results": {"notes": ["Through its 12 O, Ba1 shares faces with 6 Ba, 2 Bi and 6 Pd, and corners with 12 Ba. Through its 12 O, Ba2 shares faces with 7 Ba, 3 Bi and 4 Pd, and corners with 9 Ba and 3 Pd. Through its 6 O, Bi shares faces with 8 Ba, and corners with 6 Pd. Through its 6 O, Pd shares faces with 7 Ba and 1 Pd, and corners with 3 Ba and 3 Bi.", "The formation energy is relative to bcc Ba, rhombohedral Bi, fcc Pd (ferromagnetic in r²SCAN, unlike the real metal; the moments lower that metal by about 10 meV per Pd atom) and O₂ molecules.", "The relaxed crystal is itself among the listed phases, one built by analogy with a form of Ba₃BiIr₂O₉.", "No lower state came from starting with parallel or opposed spins."]}, "run_times": {"relaxation_and_ground_state": ["The learned potential PET-MAD, first guess at the structure, which DFT may not use (30 atoms): 14 s on 4 vCPUs (AMD EPYC).", "r²SCAN single point, 11 runs: from 10 s (30 atoms, 72 k-points, light settings) to 31 s (30 atoms, 72 k-points, spin-polarised, light settings) on 16 vCPUs (AMD EPYC), summing to 4.1 min.", "r²SCAN relaxation (30 atoms, 96 k-points, 5 steps): 27 s on 16 vCPUs (AMD EPYC).", "r²SCAN single point with band energies (30 atoms, 96 k-points, bands at 163 k-points): 48 s on 16 vCPUs (AMD EPYC).", "r²SCAN single point with density of states (30 atoms, 42 k-points, 336-point k-mesh for the density of states): 36 s on 16 vCPUs (AMD EPYC).", "r²SCAN+SOC single point with density of states (30 atoms, 42 k-points, 336-point k-mesh for the density of states): 61 s on 16 vCPUs (AMD EPYC).", "Together these used 1.9 vCPU-hours."]}}